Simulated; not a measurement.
{"formula": "Fe2NbV3(PO4)6", "space_group": "P1", "property": "band gap", "method": {"name": "HSE06, without phonons or spin–orbit coupling", "program": "dft", "known_error": "In our tests on 44 magnetic insulators of 3d metals, HSE06 missed the measured gap, mostly an edge of absorption, by 0.7 eV on average, and was usually too wide."}, "notes": ["The least direct gap is taken within one spin.", "Excitations within a partly filled d shell can absorb light far below this gap.", "Coordinates of k are in the reciprocal axes of the conventional cell.", "The remaining notes are on the crystal's structure and ground state.", "r²SCAN+U can choose the wrong magnetic order, or give one to a crystal that really has none.", "With a U, an order of the d orbitals can distort a crystal far more than it really does."], "caution": "The crystal's structure or ground state is in some doubt; see the notes after the results.", "values": {"band_gap_eV": 2.56, "gap_type": "between opposite spins", "valence_top_at": "zone-boundary point k = (0, 0.5, 0)", "conduction_bottom_at": "zone-boundary point k = (0.5, 0.5, 0)", "least_direct_gap_eV": 2.59, "least_direct_gap_at": "zone-boundary point k = (0.5, 0.5, 0.5)", "sizes_of_the_largest_moments_within_atomic_spheres_μB": {"Fe": 3.52, "V": 1.52}}, "structure": {"cell": {"a": 8.447, "b": 8.586, "c": 8.601, "alpha": 60.08, "beta": 60.72, "gamma": 60.69}, "sites": [["Fe", "1a", 0, 0, 0], ["Fe", "1a", 0.4983, 0.5027, 0.5057], ["Nb", "1a", 0.3556, 0.3556, 0.3559], ["V", "1a", 0.1398, 0.1383, 0.1421], ["V", "1a", 0.6429, 0.6419, 0.6413], ["V", "1a", 0.8555, 0.8595, 0.8584], ["P", "1a", 0.0395, 0.7512, 0.461], ["P", "1a", 0.2445, 0.5429, 0.9509], ["P", "1a", 0.4546, 0.035, 0.7543], ["P", "1a", 0.5444, 0.9532, 0.2474], ["P", "1a", 0.7533, 0.459, 0.037], ["P", "1a", 0.9463, 0.2458, 0.5417], ["O", "1a", 0.0086, 0.8038, 0.6182], ["O", "1a", 0.0551, 0.9103, 0.2654], ["O", "1a", 0.0869, 0.736, 0.9463], ["O", "1a", 0.1105, 0.3178, 0.4909], ["O", "1a", 0.1835, 0.3842, 0.9949], ["O", "1a", 0.2433, 0.589, 0.4359], ["O", "1a", 0.2562, 0.0525, 0.9105], ["O", "1a", 0.3149, 0.491, 0.115], ["O", "1a", 0.3877, 0.9981, 0.1803], ["O", "1a", 0.4072, 0.5624, 0.7601], ["O", "1a", 0.4331, 0.2359, 0.5904], ["O", "1a", 0.4912, 0.1156, 0.3171], ["O", "1a", 0.4988, 0.8866, 0.6819], ["O", "1a", 0.5572, 0.7625, 0.4111], ["O", "1a", 0.5897, 0.4332, 0.2373], ["O", "1a", 0.6104, 0.0062, 0.8149], ["O", "1a", 0.6812, 0.4989, 0.887], ["O", "1a", 0.7402, 0.9496, 0.0918], ["O", "1a", 0.7523, 0.4068, 0.5594], ["O", "1a", 0.8078, 0.6166, 0.0086], ["O", "1a", 0.8906, 0.6757, 0.4991], ["O", "1a", 0.9104, 0.2627, 0.0573], ["O", "1a", 0.9443, 0.0877, 0.7354], ["O", "1a", 0.9919, 0.1842, 0.3858]], "relaxed_in": "r²SCAN+U (U = 2.5 eV on Fe and 1 eV on V)", "starting_structure": "a calculated one from the Materials Project"}, "ground_state": {"method": "r²SCAN+U", "program": "dft", "energy_above_hull_meV_per_atom": 24, "band_gap_eV": 1.49, "magnetic_order": "ferrimagnetic", "kind_of_order_is_decided_in_this_method": false}, "notes_on_the_results": {"notes": ["The valence top is in the majority spin, and the conduction bottom in the other.", "The remaining notes are on the crystal's structure and ground state.", "The crystal's relaxation began in space group R3 with 36 atoms in the primitive cell, and didn't keep that symmetry.", "The magnetic order is undecided, since the lowest states are too close to rank with confidence."]}, "run_times": {"this_property": ["HSE06 single point with band energies (36 atoms, 3×3×3 k-mesh, bands at 10 k-points, spin-polarised): 3.0 min on 32 vCPUs (AMD EPYC)."]}}